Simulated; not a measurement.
{"formula": "Co6IrPt", "space_group": "P-6m2", "property": "optical response and colour of a metal", "method": {"name": "r²SCAN", "program": "dft", "known_error": "In our tests on 21 metals, its reflectance near 633 nm missed the measured one by 4 percentage points in the median, but by 19 to 28 in copper, TiN and AuAl₂, and in an earlier test by 38 in VN."}, "notes": ["The spectrum is that of independent particles, without local fields or spin–orbit coupling. The free electrons' damping isn't calculated, but taken as 0.1 eV. The transitions between bands are smeared by 0.1 eV, and their lifetimes, which would smooth peaks and dips, are left out.", "A reflectance is a flat surface's at normal incidence, and the colour is that of its mirror reflection in daylight. They and ε are means over polarisations. The film is free-standing and has that mean ε, and the sunlight is AM1.5G. The sphere is far smaller than the wavelength, and a value for a range is a mean over photon energy.", "These are the figures of the magnetic order that is given, and can change much with that order. The plasma energy and colour can be far off if the moments are false.", "The lowest plasmon is taken as the first energy at which ε₁ rises through zero with an ε₂ under 2, or under 5 if that zero is sharp.", "The remaining notes are on the crystal's structure and ground state.", "r²SCAN puts the magnetic metals Cr, Fe and Co too low in energy beside many of their compounds, so one that has been made can seem unstable, most of all where that element is among its competing phases.", "The magnetic orders were compared without spin–orbit coupling, which is strong on Ir, and can change which is lowest.", "r²SCAN can give a metal moments that are too large, or that the real one lacks, and can choose the wrong order."], "structure": {"cell": {"a": 5.168, "c": 4.106}, "sites": [["Co", "3j", 0.507, 0.493, 0], ["Co", "3k", 0.8271, 0.1729, 0.5], ["Ir", "1a", 0, 0, 0], ["Pt", "1d", "1/3", "2/3", 0.5]], "relaxed_in": "r²SCAN", "starting_structure": "a calculated one from the Alexandria database"}, "values": {"unscreened_plasma_energy_of_free_electrons_eV": 5.5, "least_unscreened_plasma_energy_over_polarisations_eV": 5.1, "polarisation_of_plasmon_and_onset": "along c", "lowest_plasmon_eV": null, "interband_onset_eV": null, "reflectance_percent": {"450 nm": 69, "550 nm": 69, "633 nm": 67, "650 nm": 67}, "permittivity_at_633_nm": {"ε1": -7.0, "ε2": 40}, "interband_ε2": {"0.5 eV": 53, "0.75 eV": 34, "1 eV": 31, "1.25 eV": 39, "1.5 eV": 45, "2 eV": 39, "3 eV": 16, "5 eV": 6.5}, "plasmonic_quality_−ε1/ε2_at_633_nm": 0.17, "colour_CIELAB": {"L*": 86, "a*": -1, "b*": -1, "C*": 1}, "sunlight_absorbed_by_an_opaque_piece_percent": 32, "daylight_through_a_10_nm_film_percent": 10, "width_of_hyperbolic_range_eV": 0.0, "absorption_of_a_small_sphere_in_water_um2_per_um3": {"400 to 700 nm": 9.1, "700 to 1350 nm": 3.2}, "mean_interband_ε2_from_800_to_2500_nm": 37}, "ground_state": {"method": "r²SCAN", "program": "dft", "energy_above_hull_meV_per_atom": 17, "magnetic_order": "ferromagnetic"}, "notes_on_the_results": {"notes": ["The free electrons' plasma energy is 5.50 eV (5.1 across c and 6.2 along c). The plasmon is given for light polarised along c, where the crystal conducts best. That polarisation's ε₁ first rises through zero at 1.41 eV, but with an ε₂ of 37 that is too damped to count as a plasmon. That polarisation has no plasmon up to 24 eV.", "Up to 8 eV, the mean ε₂ of the transitions between bands has a local peak of 48 at 1.6 eV. For light polarised along c, the ε₂ of the transitions between bands is already over 1 at 0.3 eV, the lowest energy that is looked at, so no onset is given.", "The absorption of a small sphere of it in water has no strong, clear peak between 0.5 and 5 eV, but rises to 80 μm² per μm³ by 5 eV. The sphere's plasmon needs ε₁ near −3.5 and a small ε₂.", "From 0.97 eV to 1.40 eV, ε₁ is negative for one polarisation and positive for another, and that is the widest of several such stretches. But to count as hyperbolic it has to be larger in size than ε₂ in both, and no such range is 0.05 eV wide. Within that stretch it comes nearest at 1.08 eV, where ε is 11 + 33i across c and −12 + 37i along c."]}, "run_times": {"this_property": ["r²SCAN single point with independent-particle optics (8 atoms, 1,200 k-points, 148 bands, k·p interpolation between the k-points, spin-polarised): 5.6 min on 4 vCPUs (AMD EPYC)."]}}